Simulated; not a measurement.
{"material": "amorphous Tm₀.₈Si₀.₂O₁.₃₇N₀.₁₅ on 4H-SiC", "family": "amorphous insulators on GaN and silicon carbide", "design": {"channel": "4H-SiC", "host": "Tm", "guest": "Si", "share": 0.2, "nitrogen": 0.1}, "what": "one periodic stack of amorphous Tm₀.₈Si₀.₂O₁.₃₇N₀.₁₅ and 4H-SiC(0001), with two interfaces", "formula": "Tm31C120H24N7O64Si128", "method": "Quenched from the melt with the learned potential PET-MAD, and partly relaxed in r²SCAN (our DFT code) with the channel's inner planes held. The barriers use this stack's line-up, HSE06 edges for the channel, and dielectric-dependent PBE0 edges for the vibrating glass. The channel is two mirrored halves, whose backs are capped with hydrogen and face each other across a gap.", "check_against_measurements": {"summary": "Barriers for holes were compared with 18 photoemission values from three groups, mostly of simple oxides on GaN. A change of insulator within one group's values was 0.63 eV off, against 1.03 eV for predicting no change, but among the metal oxides alone it was hardly better than predicting no change. Barriers for electrons failed the same check (1.6 eV off, no better than no change), and oxynitrides, the interface's own dipole and the other properties are unchecked.", "properties": {"barrier for holes": {"bar": "missed, with an error in a change of 0.63 eV, where 0.5 was allowed and predicting no change gives 1.03", "least_change_taken_as_resolved": "0.65 eV"}}, "failed": {"barrier for electrons": "an error in a change of 1.63 eV, against a bar of 0.50 and 1.60 for predicting no change"}}, "known_limit": "Against 12 measured cases on GaN and SiC, ten of this method's conduction edges were within about 0.8 eV, as often high as low. MgO's was about 3 eV too low, and that of an oxide of Al and Ti 1.5 eV too high. So a change in the barrier for electrons between insulators was no better than predicting none. Where our DFT code holds a lanthanide's 4f shell in the core, it uses pslibrary's PAW files with an added f projector. That projector was set by agreement with VASP, so a repeat in VASP isn't wholly independent.", "caveats": ["The learned potential treated Tm as Lu. DFT has Tm with its 4f shell in the core, so the edges leave out any 4f levels.", "By our own rule, a cell is partly crystallised if its cations' strongest Bragg peak is over half a perfect crystal's. Glassy ones have 0.15 to 0.4 of it, and some lie between.", "The hybrid's gaps of these glasses can miss those of real films by about 2 eV either way. Silica's is 9.9 eV against a measured 8.9 (Afanas'ev and Stesmans, 2000), and MgO's barriers on GaN are 2.3 eV for holes and 0.1 for electrons, against a measured 1.2 and 2.8 (Supardan and colleagues, 2019)."], "quench_ps": 13.8, "partly_crystallised": false, "strongest_bragg_peak_of_the_cations": 0.205, "barriers_ev": {"electrons": 1.108, "holes": 0.879}, "r2scan_gap_at_one_k_point_ev": 1.705, "largest_force_left_ev_angstrom": 0.04, "structure_from_learned_potential": {"lattice_angstrom": [[9.228, 5.328, 0.0], [-9.228, 5.328, 0.0], [0.0, 0.0, 44.541]], "sites_fractional": [["Si", 0.9971, 0.4924, 0.616], ["Si", 0.1674, 0.8334, 0.6133], ["Si", 0.0003, 0.9974, 0.614], ["Si", 0.168, 0.3317, 0.6173], ["Si", 0.3242, 0.6631, 0.6154], ["Si", 0.3276, 0.1614, 0.6172], ["Si", 0.5012, 0.5005, 0.6182], ["Si", 0.6674, 0.8333, 0.6172], ["Si", 0.4997, 0.0005, 0.6143], ["Si", 0.6666, 0.3315, 0.6138], ["Si", 0.8399, 0.6683, 0.615], ["Si", 0.8325, 0.1644, 0.6113], ["C", 0.1602, 0.6621, 0.6007], ["C", 0.3354, 0.0023, 0.6008], ["C", 0.1672, 0.1667, 0.6015], ["C", 0.333, 0.4987, 0.6023], ["C", 0.4981, 0.8313, 0.6024], ["C", 0.4968, 0.33, 0.6033], ["C", 0.6685, 0.6669, 0.6025], ["C", 0.8327, 0.9969, 0.6012], ["C", 0.6657, 0.166, 0.5994], ["C", 0.8329, 0.4968, 0.6011], ["C", 0.0009, 0.8336, 0.5994], ["C", 0.0022, 0.3308, 0.601], ["Si", 0.1651, 0.6654, 0.5586], ["Si", 0.3339, 0.0011, 0.5585], ["Si", 0.1674, 0.1671, 0.5589], ["Si", 0.3334, 0.4996, 0.5595], ["Si", 0.4995, 0.8326, 0.5592], ["Si", 0.4987, 0.3325, 0.5595], ["Si", 0.6666, 0.6668, 0.5596], ["Si", 0.833, 0.9985, 0.5585], ["Si", 0.6661, 0.1667, 0.5576], ["Si", 0.8335, 0.4996, 0.5586], ["Si", 0.9998, 0.8332, 0.558], ["Si", 0.0014, 0.3337, 0.5586], ["C", 0.1667, 0.5, 0.5447], ["C", 0.3333, 0.8333, 0.5447], ["C", 0.1667, 1.0, 0.5447], ["C", 0.3333, 0.3333, 0.5447], ["C", 0.5, 0.6667, 0.5447], ["C", 0.5, 0.1667, 0.5447], ["C", 0.6667, 0.5, 0.5447], ["C", 0.8333, 0.8333, 0.5447], ["C", 0.6667, 1.0, 0.5447], ["C", 0.8333, 0.3333, 0.5447], ["C", 0.0, 0.6667, 0.5447], ["C", 0.0, 0.1667, 0.5447], ["Si", 0.1667, 0.5, 0.5022], ["Si", 0.3333, 0.8333, 0.5022], ["Si", 0.1667, 1.0, 0.5022], ["Si", 0.3333, 0.3333, 0.5022], ["Si", 0.5, 0.6667, 0.5022], ["Si", 0.5, 0.1667, 0.5022], ["Si", 0.6667, 0.5, 0.5022], ["Si", 0.8333, 0.8333, 0.5022], ["Si", 0.6667, 1.0, 0.5022], ["Si", 0.8333, 0.3333, 0.5022], ["Si", 0.0, 0.6667, 0.5022], ["Si", 0.0, 0.1667, 0.5022], ["C", 0.1667, 0.6667, 0.488], ["C", 0.3333, 0.0, 0.488], ["C", 0.1667, 0.1667, 0.488], ["C", 0.3333, 0.5, 0.488], ["C", 0.5, 0.8333, 0.488], ["C", 0.5, 0.3333, 0.488], ["C", 0.6667, 0.6667, 0.488], ["C", 0.8333, 0.0, 0.488], ["C", 0.6667, 0.1667, 0.488], ["C", 0.8333, 0.5, 0.488], ["C", 0.0, 0.8333, 0.488], ["C", 0.0, 0.3333, 0.488], ["Si", 0.1667, 0.6667, 0.4457], ["Si", 0.3333, 0.0, 0.4457], ["Si", 0.1667, 0.1667, 0.4457], ["Si", 0.3333, 0.5, 0.4457], ["Si", 0.5, 0.8333, 0.4457], ["Si", 0.5, 0.3333, 0.4457], ["Si", 0.6667, 0.6667, 0.4457], ["Si", 0.8333, 0.0, 0.4457], ["Si", 0.6667, 0.1667, 0.4457], ["Si", 0.8333, 0.5, 0.4457], ["Si", 0.0, 0.8333, 0.4457], ["Si", 0.0, 0.3333, 0.4457], ["C", 1.0, 0.5, 0.4317], ["C", 0.1667, 0.8333, 0.4317], ["C", 0.0, 0.0, 0.4317], ["C", 0.1667, 0.3333, 0.4317], ["C", 0.3333, 0.6667, 0.4317], ["C", 0.3333, 0.1667, 0.4317], ["C", 0.5, 0.5, 0.4317], ["C", 0.6667, 0.8333, 0.4317], ["C", 0.5, 1.0, 0.4317], ["C", 0.6667, 0.3333, 0.4317], ["C", 0.8333, 0.6667, 0.4317], ["C", 0.8333, 0.1667, 0.4317], ["Si", 1.0, 0.5, 0.3891], ["Si", 0.1667, 0.8333, 0.3891], ["Si", 0.0, 0.0, 0.3891], ["Si", 0.1667, 0.3333, 0.3891], ["Si", 0.3333, 0.6667, 0.3891], ["Si", 0.3333, 0.1667, 0.3891], ["Si", 0.5, 0.5, 0.3891], ["Si", 0.6667, 0.8333, 0.3891], ["Si", 0.5, 1.0, 0.3891], ["Si", 0.6667, 0.3333, 0.3891], ["Si", 0.8333, 0.6667, 0.3891], ["Si", 0.8333, 0.1667, 0.3891], ["C", 0.1667, 0.6667, 0.375], ["C", 0.3333, 0.0, 0.375], ["C", 0.1667, 0.1667, 0.375], ["C", 0.3333, 0.5, 0.375], ["C", 0.5, 0.8333, 0.375], ["C", 0.5, 0.3333, 0.375], ["C", 0.6667, 0.6667, 0.375], ["C", 0.8333, 0.0, 0.375], ["C", 0.6667, 0.1667, 0.375], ["C", 0.8333, 0.5, 0.375], ["C", 0.0, 0.8333, 0.375], ["C", 0.0, 0.3333, 0.375], ["H", 0.1667, 0.6667, 0.351], ["H", 0.3333, 0.0, 0.351], ["H", 0.1667, 0.1667, 0.351], ["H", 0.3333, 0.5, 0.351], ["H", 0.5, 0.8333, 0.351], ["H", 0.5, 0.3333, 0.351], ["H", 0.6667, 0.6667, 0.351], ["H", 0.8333, 0.0, 0.351], ["H", 0.6667, 0.1667, 0.351], ["H", 0.8333, 0.5, 0.351], ["H", 0.0, 0.8333, 0.351], ["H", 0.0, 0.3333, 0.351], ["Si", 0.0011, 0.5063, 0.9995], ["Si", 0.1668, 0.8378, 0.9994], ["Si", 0.0016, 0.0038, 0.0007], ["Si", 0.1683, 0.3404, 0.9998], ["Si", 0.3326, 0.6782, 0.9972], ["Si", 0.3346, 0.1801, 0.9985], ["Si", 0.4949, 0.502, 0.9993], ["Si", 0.6657, 0.8378, 0.0081], ["Si", 0.5049, 0.013, 0.9998], ["Si", 0.6698, 0.3438, 0.0008], ["Si", 0.8358, 0.6723, 0.001], ["Si", 0.8346, 0.17, 0.0019], ["C", 0.1668, 0.6724, 0.0142], ["C", 0.3345, 0.0083, 0.0125], ["C", 0.166, 0.1721, 0.014], ["C", 0.3335, 0.5081, 0.0131], ["C", 0.5011, 0.8421, 0.0138], ["C", 0.5018, 0.3406, 0.0143], ["C", 0.6645, 0.6686, 0.0135], ["C", 0.8347, 0.0029, 0.0152], ["C", 0.6703, 0.1756, 0.0145], ["C", 0.8351, 0.5067, 0.0146], ["C", 0.001, 0.8381, 0.0144], ["C", 0.001, 0.3374, 0.014], ["Si", 0.1665, 0.6674, 0.0562], ["Si", 0.3333, 0.0018, 0.0558], ["Si", 0.167, 0.1677, 0.0564], ["Si", 0.3328, 0.5011, 0.056], ["Si", 0.4991, 0.8345, 0.0571], ["Si", 0.4998, 0.3341, 0.0565], ["Si", 0.6658, 0.6658, 0.0572], ["Si", 0.8341, 0.0008, 0.0579], ["Si", 0.6671, 0.1686, 0.0568], ["Si", 0.8342, 0.5012, 0.0567], ["Si", 0.001, 0.8339, 0.0567], ["Si", 0.0007, 0.3346, 0.0565], ["C", 0.1667, 0.5, 0.0705], ["C", 0.3333, 0.8333, 0.0705], ["C", 0.1667, 1.0, 0.0705], ["C", 0.3333, 0.3333, 0.0705], ["C", 0.5, 0.6667, 0.0705], ["C", 0.5, 0.1667, 0.0705], ["C", 0.6667, 0.5, 0.0705], ["C", 0.8333, 0.8333, 0.0705], ["C", 0.6667, 1.0, 0.0705], ["C", 0.8333, 0.3333, 0.0705], ["C", 0.0, 0.6667, 0.0705], ["C", 0.0, 0.1667, 0.0705], ["Si", 0.1667, 0.5, 0.1131], ["Si", 0.3333, 0.8333, 0.1131], ["Si", 0.1667, 1.0, 0.1131], ["Si", 0.3333, 0.3333, 0.1131], ["Si", 0.5, 0.6667, 0.1131], ["Si", 0.5, 0.1667, 0.1131], ["Si", 0.6667, 0.5, 0.1131], ["Si", 0.8333, 0.8333, 0.1131], ["Si", 0.6667, 1.0, 0.1131], ["Si", 0.8333, 0.3333, 0.1131], ["Si", 0.0, 0.6667, 0.1131], ["Si", 0.0, 0.1667, 0.1131], ["C", 0.1667, 0.6667, 0.1272], ["C", 0.3333, 0.0, 0.1272], ["C", 0.1667, 0.1667, 0.1272], ["C", 0.3333, 0.5, 0.1272], ["C", 0.5, 0.8333, 0.1272], ["C", 0.5, 0.3333, 0.1272], ["C", 0.6667, 0.6667, 0.1272], ["C", 0.8333, 0.0, 0.1272], ["C", 0.6667, 0.1667, 0.1272], ["C", 0.8333, 0.5, 0.1272], ["C", 0.0, 0.8333, 0.1272], ["C", 0.0, 0.3333, 0.1272], ["Si", 0.1667, 0.6667, 0.1696], ["Si", 0.3333, 0.0, 0.1696], ["Si", 0.1667, 0.1667, 0.1696], ["Si", 0.3333, 0.5, 0.1696], ["Si", 0.5, 0.8333, 0.1696], ["Si", 0.5, 0.3333, 0.1696], ["Si", 0.6667, 0.6667, 0.1696], ["Si", 0.8333, 0.0, 0.1696], ["Si", 0.6667, 0.1667, 0.1696], ["Si", 0.8333, 0.5, 0.1696], ["Si", 0.0, 0.8333, 0.1696], ["Si", 0.0, 0.3333, 0.1696], ["C", 1.0, 0.5, 0.1836], ["C", 0.1667, 0.8333, 0.1836], ["C", 0.0, 0.0, 0.1836], ["C", 0.1667, 0.3333, 0.1836], ["C", 0.3333, 0.6667, 0.1836], ["C", 0.3333, 0.1667, 0.1836], ["C", 0.5, 0.5, 0.1836], ["C", 0.6667, 0.8333, 0.1836], ["C", 0.5, 1.0, 0.1836], ["C", 0.6667, 0.3333, 0.1836], ["C", 0.8333, 0.6667, 0.1836], ["C", 0.8333, 0.1667, 0.1836], ["Si", 1.0, 0.5, 0.2261], ["Si", 0.1667, 0.8333, 0.2261], ["Si", 0.0, 0.0, 0.2261], ["Si", 0.1667, 0.3333, 0.2261], ["Si", 0.3333, 0.6667, 0.2261], ["Si", 0.3333, 0.1667, 0.2261], ["Si", 0.5, 0.5, 0.2261], ["Si", 0.6667, 0.8333, 0.2261], ["Si", 0.5, 1.0, 0.2261], ["Si", 0.6667, 0.3333, 0.2261], ["Si", 0.8333, 0.6667, 0.2261], ["Si", 0.8333, 0.1667, 0.2261], ["C", 0.1667, 0.6667, 0.2403], ["C", 0.3333, 0.0, 0.2403], ["C", 0.1667, 0.1667, 0.2403], ["C", 0.3333, 0.5, 0.2403], ["C", 0.5, 0.8333, 0.2403], ["C", 0.5, 0.3333, 0.2403], ["C", 0.6667, 0.6667, 0.2403], ["C", 0.8333, 0.0, 0.2403], ["C", 0.6667, 0.1667, 0.2403], ["C", 0.8333, 0.5, 0.2403], ["C", 0.0, 0.8333, 0.2403], ["C", 0.0, 0.3333, 0.2403], ["H", 0.1667, 0.6667, 0.2643], ["H", 0.3333, 0.0, 0.2643], ["H", 0.1667, 0.1667, 0.2643], ["H", 0.3333, 0.5, 0.2643], ["H", 0.5, 0.8333, 0.2643], ["H", 0.5, 0.3333, 0.2643], ["H", 0.6667, 0.6667, 0.2643], ["H", 0.8333, 0.0, 0.2643], ["H", 0.6667, 0.1667, 0.2643], ["H", 0.8333, 0.5, 0.2643], ["H", 0.0, 0.8333, 0.2643], ["H", 0.0, 0.3333, 0.2643], ["O", 0.1971, 0.9528, 0.9061], ["O", 0.0384, 0.9521, 0.7658], ["Tm", 0.704, 0.5212, 0.681], ["O", 0.7179, 0.4206, 0.8833], ["Tm", 0.5763, 0.5037, 0.8159], ["N", 0.9722, 0.0023, 0.901], ["O", 0.5216, 0.0334, 0.9635], ["O", 0.8926, 0.5887, 0.7094], ["O", 0.0921, 0.3656, 0.7233], ["O", 0.3722, 0.803, 0.7614], ["Tm", 0.4004, 0.6347, 0.8776], ["Tm", 0.4737, 0.2155, 0.7444], ["O", 0.6812, 0.9463, 0.7488], ["N", 0.8061, 0.6933, 0.9013], ["Tm", 0.9053, 0.8037, 0.8032], ["O", 0.0964, 0.5094, 0.7824], ["O", 0.9275, 0.3145, 0.9132], ["Tm", 0.2416, 0.1268, 0.818], ["N", 0.5046, 0.4993, 0.6563], ["Tm", 0.576, 0.1645, 0.8115], ["O", 0.9886, 0.9999, 0.9641], ["O", 0.4754, 0.3456, 0.9155], ["Si", 0.7264, 0.0874, 0.7692], ["O", 0.369, 0.0878, 0.7861], ["O", 0.3949, 0.555, 0.7776], ["O", 0.2937, 0.1396, 0.656], ["Tm", 0.2286, 0.8085, 0.8555], ["O", 0.1401, 0.8801, 0.8186], ["N", 0.668, 0.0202, 0.8044], ["Tm", 0.4746, 0.2224, 0.877], ["O", 0.5956, 0.4132, 0.7741], ["Si", 0.3747, 0.8532, 0.7252], ["Tm", 0.7997, 0.8666, 0.8723], ["O", 0.9189, 0.9685, 0.833], ["Tm", 0.2036, 0.8769, 0.772], ["O", 0.9984, 0.5005, 0.9635], ["O", 0.1594, 0.8445, 0.9626], ["Tm", 0.6715, 0.516, 0.9329], ["Tm", 0.346, 0.8859, 0.934], ["O", 0.2154, 0.712, 0.7168], ["Tm", 0.172, 0.5355, 0.9338], ["O", 0.9922, 0.4719, 0.6529], ["Tm", 0.3381, 0.3343, 0.6895], ["O", 0.4798, 0.286, 0.8326], ["O", 0.4901, 0.4935, 0.962], ["Tm", 0.8967, 0.3698, 0.8666], ["O", 0.9838, 0.6135, 0.8674], ["O", 0.0934, 0.9129, 0.6998], ["O", 0.4934, 0.851, 0.7041], ["Si", 0.3478, 0.3508, 0.9372], ["O", 0.0581, 0.3503, 0.8464], ["O", 0.5459, 0.3888, 0.7123], ["O", 0.668, 0.8421, 0.6541], ["Tm", 0.8751, 0.4398, 0.7757], ["Tm", 0.7176, 0.2153, 0.9375], ["Si", 0.5901, 0.0137, 0.8722], ["O", 0.2057, 0.2139, 0.9181], ["O", 0.7734, 0.6481, 0.8426], ["Tm", 0.9851, 0.8382, 0.9336], ["O", 0.8269, 0.6754, 0.9645], ["O", 0.8118, 0.161, 0.6482], ["O", 0.6727, 0.3161, 0.6524], ["Tm", 0.4712, 0.6728, 0.6761], ["O", 0.1631, 0.3228, 0.6546], ["O", 0.5628, 0.0767, 0.9052], ["Tm", 0.5565, 0.5569, 0.7458], ["O", 0.9011, 0.1975, 0.7721], ["Tm", 0.2374, 0.5532, 0.745], ["O", 0.6784, 0.3564, 0.9635], ["Tm", 0.0731, 0.6669, 0.6789], ["O", 0.8303, 0.1482, 0.9654], ["O", 0.8642, 0.6663, 0.6508], ["O", 0.2836, 0.2311, 0.733], ["Tm", 0.5256, 0.7939, 0.7929], ["Si", 0.8247, 0.5966, 0.8734], ["Tm", 0.9833, 0.2789, 0.6842], ["O", 0.9494, 0.6741, 0.7711], ["O", 0.4229, 0.5185, 0.8424], ["Si", 0.6719, 0.1668, 0.6641], ["O", 0.2628, 0.7107, 0.8985], ["Si", 0.1423, 0.9737, 0.6662], ["O", 0.7613, 0.1245, 0.8636], ["Tm", 0.2256, 0.4697, 0.8148], ["O", 0.9477, 0.0862, 0.7079], ["O", 0.3374, 0.2168, 0.9631], ["O", 0.3905, 0.5361, 0.7139], ["Tm", 0.9958, 0.1703, 0.933], ["O", 0.1483, 0.2409, 0.7991], ["O", 0.5872, 0.8559, 0.8785], ["O", 0.2433, 0.1402, 0.8654], ["Tm", 0.0747, 0.1698, 0.7488], ["O", 0.7995, 0.3495, 0.8192], ["N", 0.3342, 0.7066, 0.9604], ["Tm", 0.9239, 0.7833, 0.7293], ["O", 0.679, 0.7119, 0.7878], ["O", 0.3598, 0.9931, 0.729], ["Si", 0.1515, 0.0743, 0.8956], ["O", 0.3232, 0.6993, 0.8342], ["O", 0.1762, 0.3461, 0.9622], ["Tm", 0.7297, 0.9453, 0.7021], ["O", 0.3344, 0.4838, 0.9162], ["O", 0.0117, 0.9943, 0.6509], ["O", 0.5241, 0.0308, 0.6513], ["N", 0.4569, 0.019, 0.8525], ["O", 0.7106, 0.7222, 0.7128], ["N", 0.1761, 0.852, 0.6505], ["Tm", 0.9106, 0.1565, 0.8206], ["O", 0.6675, 0.2024, 0.7624], ["O", 0.3019, 0.6583, 0.6515], ["O", 0.7237, 0.168, 0.6976]]}, "structure_after_r2scan": {"lattice_angstrom": [[9.228, 5.328, 0.0], [-9.228, 5.328, 0.0], [0.0, 0.0, 44.541]], "sites_fractional": [["Si", 0.9959, 0.4895, 0.6156], ["Si", 0.167, 0.8312, 0.6131], ["Si", 0.9994, 0.9943, 0.6138], ["Si", 0.1678, 0.3293, 0.6173], ["Si", 0.3237, 0.661, 0.6152], ["Si", 0.3263, 0.1576, 0.6166], ["Si", 0.502, 0.4967, 0.6181], ["Si", 0.6666, 0.8292, 0.6162], ["Si", 0.4999, 0.9982, 0.6144], ["Si", 0.6664, 0.328, 0.6136], ["Si", 0.8399, 0.6663, 0.6144], ["Si", 0.8325, 0.1613, 0.6114], ["C", 0.1599, 0.6599, 0.6005], ["C", 0.3355, 0.9996, 0.6006], ["C", 0.1662, 0.1641, 0.6015], ["C", 0.3333, 0.4969, 0.6025], ["C", 0.4975, 0.8292, 0.6022], ["C", 0.4964, 0.3264, 0.6031], ["C", 0.6682, 0.6638, 0.602], ["C", 0.8323, 0.9944, 0.6009], ["C", 0.6661, 0.1632, 0.5993], ["C", 0.8319, 0.4942, 0.6009], ["C", 0.0007, 0.8317, 0.599], ["C", 0.0016, 0.3281, 0.601], ["Si", 0.1649, 0.665, 0.5586], ["Si", 0.334, 0.0007, 0.5585], ["Si", 0.1671, 0.1667, 0.559], ["Si", 0.3334, 0.4992, 0.5597], ["Si", 0.4994, 0.8322, 0.5592], ["Si", 0.4986, 0.3318, 0.5595], ["Si", 0.6666, 0.6662, 0.5595], ["Si", 0.8331, 0.9982, 0.5584], ["Si", 0.6661, 0.1663, 0.5577], ["Si", 0.8333, 0.4991, 0.5586], ["Si", 0.9998, 0.833, 0.5579], ["Si", 0.0013, 0.3331, 0.5587], ["C", 0.1667, 0.5, 0.5447], ["C", 0.3333, 0.8333, 0.5447], ["C", 0.1667, 1.0, 0.5447], ["C", 0.3333, 0.3333, 0.5447], ["C", 0.5, 0.6667, 0.5447], ["C", 0.5, 0.1667, 0.5447], ["C", 0.6667, 0.5, 0.5447], ["C", 0.8333, 0.8333, 0.5447], ["C", 0.6667, 1.0, 0.5447], ["C", 0.8333, 0.3333, 0.5447], ["C", 0.0, 0.6667, 0.5447], ["C", 0.0, 0.1667, 0.5447], ["Si", 0.1667, 0.5, 0.5022], ["Si", 0.3333, 0.8333, 0.5022], ["Si", 0.1667, 1.0, 0.5022], ["Si", 0.3333, 0.3333, 0.5022], ["Si", 0.5, 0.6667, 0.5022], ["Si", 0.5, 0.1667, 0.5022], ["Si", 0.6667, 0.5, 0.5022], ["Si", 0.8333, 0.8333, 0.5022], ["Si", 0.6667, 1.0, 0.5022], ["Si", 0.8333, 0.3333, 0.5022], ["Si", 0.0, 0.6667, 0.5022], ["Si", 0.0, 0.1667, 0.5022], ["C", 0.1667, 0.6667, 0.488], ["C", 0.3333, 0.0, 0.488], ["C", 0.1667, 0.1667, 0.488], ["C", 0.3333, 0.5, 0.488], ["C", 0.5, 0.8333, 0.488], ["C", 0.5, 0.3333, 0.488], ["C", 0.6667, 0.6667, 0.488], ["C", 0.8333, 0.0, 0.488], ["C", 0.6667, 0.1667, 0.488], ["C", 0.8333, 0.5, 0.488], ["C", 0.0, 0.8333, 0.488], ["C", 0.0, 0.3333, 0.488], ["Si", 0.1667, 0.6667, 0.4457], ["Si", 0.3333, 0.0, 0.4457], ["Si", 0.1667, 0.1667, 0.4457], ["Si", 0.3333, 0.5, 0.4457], ["Si", 0.5, 0.8333, 0.4457], ["Si", 0.5, 0.3333, 0.4457], ["Si", 0.6667, 0.6667, 0.4457], ["Si", 0.8333, 0.0, 0.4457], ["Si", 0.6667, 0.1667, 0.4457], ["Si", 0.8333, 0.5, 0.4457], ["Si", 0.0, 0.8333, 0.4457], ["Si", 0.0, 0.3333, 0.4457], ["C", 1.0, 0.5, 0.4317], ["C", 0.1667, 0.8333, 0.4317], ["C", 0.0, 0.0, 0.4317], ["C", 0.1667, 0.3333, 0.4317], ["C", 0.3333, 0.6667, 0.4317], ["C", 0.3333, 0.1667, 0.4317], ["C", 0.5, 0.5, 0.4317], ["C", 0.6667, 0.8333, 0.4317], ["C", 0.5, 1.0, 0.4317], ["C", 0.6667, 0.3333, 0.4317], ["C", 0.8333, 0.6667, 0.4317], ["C", 0.8333, 0.1667, 0.4317], ["Si", 1.0, 0.5, 0.3891], ["Si", 0.1667, 0.8333, 0.3891], ["Si", 0.0, 0.0, 0.3891], ["Si", 0.1667, 0.3333, 0.3891], ["Si", 0.3333, 0.6667, 0.3891], ["Si", 0.3333, 0.1667, 0.3891], ["Si", 0.5, 0.5, 0.3891], ["Si", 0.6667, 0.8333, 0.3891], ["Si", 0.5, 1.0, 0.3891], ["Si", 0.6667, 0.3333, 0.3891], ["Si", 0.8333, 0.6667, 0.3891], ["Si", 0.8333, 0.1667, 0.3891], ["C", 0.1667, 0.6667, 0.375], ["C", 0.3333, 0.0, 0.375], ["C", 0.1667, 0.1667, 0.375], ["C", 0.3333, 0.5, 0.375], ["C", 0.5, 0.8333, 0.375], ["C", 0.5, 0.3333, 0.375], ["C", 0.6667, 0.6667, 0.375], ["C", 0.8333, 0.0, 0.375], ["C", 0.6667, 0.1667, 0.375], ["C", 0.8333, 0.5, 0.375], ["C", 0.0, 0.8333, 0.375], ["C", 0.0, 0.3333, 0.375], ["H", 0.1667, 0.6667, 0.351], ["H", 0.3333, 0.0, 0.351], ["H", 0.1667, 0.1667, 0.351], ["H", 0.3333, 0.5, 0.351], ["H", 0.5, 0.8333, 0.351], ["H", 0.5, 0.3333, 0.351], ["H", 0.6667, 0.6667, 0.351], ["H", 0.8333, 0.0, 0.351], ["H", 0.6667, 0.1667, 0.351], ["H", 0.8333, 0.5, 0.351], ["H", 0.0, 0.8333, 0.351], ["H", 0.0, 0.3333, 0.351], ["Si", 0.0002, 0.5041, 0.9994], ["Si", 0.167, 0.8353, 0.9995], ["Si", 0.0, 1.0, 0.0005], ["Si", 0.1656, 0.3361, 0.9998], ["Si", 0.3331, 0.6747, 0.9978], ["Si", 0.3337, 0.1764, 0.9988], ["Si", 0.4941, 0.4983, 0.9992], ["Si", 0.6648, 0.8357, 0.0079], ["Si", 0.5052, 0.0107, 0.9998], ["Si", 0.6694, 0.3408, 0.0007], ["Si", 0.8347, 0.6697, 0.0008], ["Si", 0.8339, 0.1675, 0.0016], ["C", 0.1664, 0.67, 0.0143], ["C", 0.3344, 0.006, 0.0126], ["C", 0.1648, 0.1688, 0.014], ["C", 0.3326, 0.5041, 0.0132], ["C", 0.5006, 0.8399, 0.0142], ["C", 0.5013, 0.3375, 0.0144], ["C", 0.6635, 0.6665, 0.0134], ["C", 0.834, 0.0008, 0.0152], ["C", 0.6701, 0.1734, 0.0146], ["C", 0.8344, 0.5046, 0.0147], ["C", 0.0005, 0.8353, 0.0144], ["C", 0.9998, 0.3354, 0.0141], ["Si", 0.1663, 0.6668, 0.0561], ["Si", 0.3334, 0.0014, 0.0557], ["Si", 0.1666, 0.1669, 0.0563], ["Si", 0.3325, 0.5003, 0.0558], ["Si", 0.4992, 0.8342, 0.0571], ["Si", 0.4997, 0.3336, 0.0564], ["Si", 0.6655, 0.6655, 0.0571], ["Si", 0.8339, 0.0005, 0.0578], ["Si", 0.6672, 0.1684, 0.0567], ["Si", 0.8342, 0.5009, 0.0566], ["Si", 0.0009, 0.8333, 0.0565], ["Si", 0.0003, 0.3343, 0.0563], ["C", 0.1667, 0.5, 0.0705], ["C", 0.3333, 0.8333, 0.0705], ["C", 0.1667, 1.0, 0.0705], ["C", 0.3333, 0.3333, 0.0705], ["C", 0.5, 0.6667, 0.0705], ["C", 0.5, 0.1667, 0.0705], ["C", 0.6667, 0.5, 0.0705], ["C", 0.8333, 0.8333, 0.0705], ["C", 0.6667, 1.0, 0.0705], ["C", 0.8333, 0.3333, 0.0705], ["C", 0.0, 0.6667, 0.0705], ["C", 0.0, 0.1667, 0.0705], ["Si", 0.1667, 0.5, 0.1131], ["Si", 0.3333, 0.8333, 0.1131], ["Si", 0.1667, 1.0, 0.1131], ["Si", 0.3333, 0.3333, 0.1131], ["Si", 0.5, 0.6667, 0.1131], ["Si", 0.5, 0.1667, 0.1131], ["Si", 0.6667, 0.5, 0.1131], ["Si", 0.8333, 0.8333, 0.1131], ["Si", 0.6667, 1.0, 0.1131], ["Si", 0.8333, 0.3333, 0.1131], ["Si", 0.0, 0.6667, 0.1131], ["Si", 0.0, 0.1667, 0.1131], ["C", 0.1667, 0.6667, 0.1272], ["C", 0.3333, 0.0, 0.1272], ["C", 0.1667, 0.1667, 0.1272], ["C", 0.3333, 0.5, 0.1272], ["C", 0.5, 0.8333, 0.1272], ["C", 0.5, 0.3333, 0.1272], ["C", 0.6667, 0.6667, 0.1272], ["C", 0.8333, 0.0, 0.1272], ["C", 0.6667, 0.1667, 0.1272], ["C", 0.8333, 0.5, 0.1272], ["C", 0.0, 0.8333, 0.1272], ["C", 0.0, 0.3333, 0.1272], ["Si", 0.1667, 0.6667, 0.1696], ["Si", 0.3333, 0.0, 0.1696], ["Si", 0.1667, 0.1667, 0.1696], ["Si", 0.3333, 0.5, 0.1696], ["Si", 0.5, 0.8333, 0.1696], ["Si", 0.5, 0.3333, 0.1696], ["Si", 0.6667, 0.6667, 0.1696], ["Si", 0.8333, 0.0, 0.1696], ["Si", 0.6667, 0.1667, 0.1696], ["Si", 0.8333, 0.5, 0.1696], ["Si", 0.0, 0.8333, 0.1696], ["Si", 0.0, 0.3333, 0.1696], ["C", 1.0, 0.5, 0.1836], ["C", 0.1667, 0.8333, 0.1836], ["C", 0.0, 0.0, 0.1836], ["C", 0.1667, 0.3333, 0.1836], ["C", 0.3333, 0.6667, 0.1836], ["C", 0.3333, 0.1667, 0.1836], ["C", 0.5, 0.5, 0.1836], ["C", 0.6667, 0.8333, 0.1836], ["C", 0.5, 1.0, 0.1836], ["C", 0.6667, 0.3333, 0.1836], ["C", 0.8333, 0.6667, 0.1836], ["C", 0.8333, 0.1667, 0.1836], ["Si", 1.0, 0.5, 0.2261], ["Si", 0.1667, 0.8333, 0.2261], ["Si", 0.0, 0.0, 0.2261], ["Si", 0.1667, 0.3333, 0.2261], ["Si", 0.3333, 0.6667, 0.2261], ["Si", 0.3333, 0.1667, 0.2261], ["Si", 0.5, 0.5, 0.2261], ["Si", 0.6667, 0.8333, 0.2261], ["Si", 0.5, 1.0, 0.2261], ["Si", 0.6667, 0.3333, 0.2261], ["Si", 0.8333, 0.6667, 0.2261], ["Si", 0.8333, 0.1667, 0.2261], ["C", 0.1667, 0.6667, 0.2403], ["C", 0.3333, 0.0, 0.2403], ["C", 0.1667, 0.1667, 0.2403], ["C", 0.3333, 0.5, 0.2403], ["C", 0.5, 0.8333, 0.2403], ["C", 0.5, 0.3333, 0.2403], ["C", 0.6667, 0.6667, 0.2403], ["C", 0.8333, 0.0, 0.2403], ["C", 0.6667, 0.1667, 0.2403], ["C", 0.8333, 0.5, 0.2403], ["C", 0.0, 0.8333, 0.2403], ["C", 0.0, 0.3333, 0.2403], ["H", 0.1667, 0.6667, 0.2643], ["H", 0.3333, 0.0, 0.2643], ["H", 0.1667, 0.1667, 0.2643], ["H", 0.3333, 0.5, 0.2643], ["H", 0.5, 0.8333, 0.2643], ["H", 0.5, 0.3333, 0.2643], ["H", 0.6667, 0.6667, 0.2643], ["H", 0.8333, 0.0, 0.2643], ["H", 0.6667, 0.1667, 0.2643], ["H", 0.8333, 0.5, 0.2643], ["H", 0.0, 0.8333, 0.2643], ["H", 0.0, 0.3333, 0.2643], ["O", 0.1992, 0.9412, 0.9049], ["O", 0.0562, 0.9401, 0.767], ["Tm", 0.7141, 0.5165, 0.6801], ["O", 0.72, 0.4057, 0.8833], ["Tm", 0.5754, 0.4882, 0.8137], ["N", 0.9743, 0.9913, 0.9002], ["O", 0.5242, 0.0307, 0.9636], ["O", 0.9052, 0.5811, 0.7088], ["O", 0.0994, 0.3598, 0.7243], ["O", 0.394, 0.7888, 0.7596], ["Tm", 0.4016, 0.6244, 0.8787], ["Tm", 0.4785, 0.1942, 0.743], ["O", 0.7155, 0.9469, 0.7468], ["N", 0.8074, 0.6827, 0.9005], ["Tm", 0.9223, 0.7818, 0.8042], ["O", 0.1209, 0.5072, 0.7837], ["O", 0.93, 0.3068, 0.9131], ["Tm", 0.2454, 0.1072, 0.8164], ["N", 0.508, 0.4931, 0.6561], ["Tm", 0.5844, 0.1514, 0.8106], ["O", 0.9853, 0.9918, 0.964], ["O", 0.4783, 0.3323, 0.9155], ["Si", 0.7455, 0.0849, 0.7678], ["O", 0.3778, 0.0686, 0.7854], ["O", 0.422, 0.5444, 0.7795], ["O", 0.2907, 0.1329, 0.6555], ["Tm", 0.2235, 0.7942, 0.8591], ["O", 0.15, 0.8619, 0.8193], ["N", 0.684, 0.0079, 0.8021], ["Tm", 0.4776, 0.2098, 0.8762], ["O", 0.5939, 0.385, 0.7734], ["Si", 0.3885, 0.8398, 0.724], ["Tm", 0.8016, 0.855, 0.871], ["O", 0.9271, 0.9502, 0.8318], ["Tm", 0.2164, 0.8494, 0.7738], ["O", 0.9977, 0.4998, 0.9634], ["O", 0.1627, 0.8423, 0.9627], ["Tm", 0.671, 0.5095, 0.9332], ["Tm", 0.3498, 0.8803, 0.9346], ["O", 0.238, 0.6922, 0.7144], ["Tm", 0.1717, 0.5253, 0.9349], ["O", 0.9915, 0.4691, 0.6525], ["Tm", 0.3418, 0.3224, 0.6884], ["O", 0.4842, 0.2724, 0.8314], ["O", 0.4904, 0.4861, 0.9618], ["Tm", 0.9041, 0.3582, 0.8659], ["O", 0.9833, 0.6012, 0.8675], ["O", 0.0911, 0.907, 0.6999], ["O", 0.5173, 0.8524, 0.7039], ["Si", 0.3504, 0.3378, 0.9365], ["O", 0.064, 0.3298, 0.847], ["O", 0.5521, 0.3677, 0.7101], ["O", 0.6658, 0.8327, 0.6531], ["Tm", 0.8984, 0.4223, 0.7753], ["Tm", 0.7181, 0.2118, 0.9368], ["Si", 0.5932, 0.0012, 0.872], ["O", 0.2068, 0.2009, 0.9178], ["O", 0.7735, 0.6292, 0.8416], ["Tm", 0.9875, 0.8311, 0.9337], ["O", 0.8254, 0.6711, 0.9643], ["O", 0.8131, 0.1551, 0.6485], ["O", 0.6756, 0.3116, 0.6519], ["Tm", 0.4696, 0.6634, 0.6759], ["O", 0.1648, 0.3209, 0.6546], ["O", 0.5657, 0.0633, 0.905], ["Tm", 0.5664, 0.529, 0.7437], ["O", 0.918, 0.2011, 0.7716], ["Tm", 0.2569, 0.5404, 0.746], ["O", 0.679, 0.3517, 0.9637], ["Tm", 0.0888, 0.6637, 0.6784], ["O", 0.8306, 0.1458, 0.9652], ["O", 0.8658, 0.6657, 0.65], ["O", 0.295, 0.2281, 0.7332], ["Tm", 0.5793, 0.7947, 0.7828], ["Si", 0.8229, 0.5816, 0.8733], ["Tm", 0.9859, 0.282, 0.6851], ["O", 0.976, 0.6612, 0.7708], ["O", 0.4378, 0.5143, 0.8437], ["Si", 0.6739, 0.1626, 0.6645], ["O", 0.2648, 0.7036, 0.9015], ["Si", 0.1381, 0.9663, 0.6661], ["O", 0.7645, 0.1108, 0.8628], ["Tm", 0.2385, 0.4603, 0.8172], ["O", 0.9615, 0.0895, 0.7064], ["O", 0.3354, 0.2096, 0.9632], ["O", 0.4033, 0.5253, 0.7139], ["Tm", 0.9956, 0.1603, 0.933], ["O", 0.1552, 0.2281, 0.7986], ["O", 0.5902, 0.8444, 0.8786], ["O", 0.2459, 0.1287, 0.8644], ["Tm", 0.0841, 0.155, 0.7486], ["O", 0.8131, 0.335, 0.8183], ["N", 0.3374, 0.7004, 0.961], ["Tm", 0.9299, 0.7671, 0.7314], ["O", 0.7144, 0.6948, 0.7806], ["O", 0.3577, 0.9695, 0.7284], ["Si", 0.1532, 0.0639, 0.8945], ["O", 0.29, 0.6576, 0.8419], ["O", 0.1666, 0.3359, 0.9625], ["Tm", 0.7504, 0.9322, 0.6983], ["O", 0.3332, 0.4689, 0.917], ["O", 0.0083, 0.9876, 0.6507], ["O", 0.5252, 0.028, 0.6514], ["N", 0.462, 0.0061, 0.8518], ["O", 0.72, 0.7077, 0.7113], ["N", 0.1755, 0.8488, 0.6502], ["Tm", 0.9235, 0.1432, 0.8202], ["O", 0.6778, 0.1897, 0.7609], ["O", 0.3014, 0.657, 0.6515], ["O", 0.7289, 0.1691, 0.6978]]}, "definitions": "The barrier for holes is the channel's valence edge less the insulator's, and that for electrons is the insulator's conduction edge less the channel's. By our own rule, the glass's valence edge passes over one filled level for every 20 anions, which in oxides usually puts it 0.2 to 0.7 eV under the highest, and with nitrogen can put it further. Its conduction edge passes over up to as many empty levels that are spread over fewer than ten atoms.", "run_times": ["r²SCAN and HSE06 on the channel's crystal in our DFT code (8 atoms): 8 s on 16 vCPUs (Intel Xeon).", "melt, quench and vibrations of the glass with PET-MAD, 6 runs (101 atoms): 1,904 to 4,899 s each on 4 vCPUs (AMD EPYC).", "r²SCAN relaxation of the glass in our DFT code, 6 runs (101 atoms): 427 to 853 s each on 16 vCPUs (Intel Xeon).", "levels of the glass in our DFT code, once with HSE06 and twice with dielectric-dependent PBE0, 6 runs (101 atoms): 303 to 418 s each on 16 vCPUs (Intel Xeon).", "melt and quench of the insulator on the channel with PET-MAD, 10 runs (278 atoms): 1,400 to 1,876 s each on 16 vCPUs (AMD EPYC).", "r²SCAN relaxation of the stack in our DFT code, 10 runs (374 atoms): 237 to 571 s each on 16 vCPUs (Intel Xeon)."]}